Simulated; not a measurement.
{"material": "amorphous SiO₂/largely crystalline HfO₂ with an oxide layer of 75% Tb and 25% Pr", "family": "dipole layers between amorphous silica and largely crystalline hafnia", "design": {"dopant": "Pr", "codopant": "Tb", "share": 75}, "added_cations_1e14_per_cm2": {"Pr": 1.81, "Tb": 5.44}, "method": "Learned potentials made this structure. NEP89 quenched the two films, and PET-MAD relaxed them, and then, with every mass set to 25 u, melted the middle of the stack at 5000 K, held it at 3200 K for 4.5 ps, cooled it to 1400 K in 9 ps and then to 100 K, and relaxed it. r²SCAN in our DFT code at 500 eV (PAW, Γ point, dipole correction) then relaxed it for up to 12 steps, towards 0.12 eV/Å. Atoms tagged 0 stayed where the potentials put them, and those tagged 2 moved as one body. The undoped stacks' and crystalline oxides' values were calculated beforehand in our DFT code, with the same PAW files. A threshold shift is the vacuum step of a blank, which is the same stack with a layer of HfO₂, less this stack's. The learned potential is poor for open 4f shells, so it melted La in place of Pr, and only the DFT relaxation tells the two apart. There Pr is trivalent, with its 4f electrons held in the core, so their levels are left out of the gap. The learned potential is poor for open 4f shells, so it melted Y in place of Tb, and only the DFT relaxation tells the two apart. There Tb is trivalent, with its 4f electrons held in the core, so their levels are left out of the gap.", "check_against_measurements": "This method missed its check: for six elements, differences between mean shifts were 0.32 V off, where 0.25 was allowed and predicting no change gives 0.44. That supports a large change's direction, and not its size. The other quantities are unchecked. No measured shift was compared for Pr. No measured shift was compared for Tb.", "limits": "There is no silicon channel, gate metal or fixed charge, and the layer was put at the interface by hand. The potentials have no explicit long-range electrostatics. PET-MAD's energies favour large dipoles more than r²SCAN's do, so it probably exaggerates differences between layers. The slab's free faces can set its gap. The melt's height is fixed by an assumed volume for each oxide, which the added thickness mostly repeats.", "note": "This is one small glass. Its step scatters from glass to glass by 0.6 to 1.2 V, depending on the layer, so only the mean of many is a prediction. A state's shares are as our DFT code divides it among the atoms, and another division would give other shares.", "caution": "Some of these results are doubtful; see the notes after them.", "zero_of_the_shifts": "The blank only adds HfO₂ to HfO₂, which should shift nothing, yet its vacuum step lies 0.26 ± 0.05 V from that of the stack with no layer, for an unknown cause. So the zero of these shifts is unsure by about that much, and those from the blank were mostly more negative than the measured ones.", "threshold_shift_of_all_cells_V": {"mean": -0.464, "standard_error": 0.074, "cells": 128, "mean_from_the_stack_with_no_layer": -0.199}, "r2SCAN": {"vacuum_step_hafnia_less_silica_eV": -1.011, "slab_gap_eV": 4.355, "highest_filled_state_shares": {"O": 0.95, "Si": 0.0, "Hf": 0.03, "Tb": 0.0, "Pr": 0.01}, "lowest_empty_state_shares": {"O": 0.39, "Si": 0.0, "Hf": 0.61, "Tb": 0.0, "Pr": 0.0}, "threshold_shift_V": -0.814, "largest_force_left_eV_per_angstrom": 0.718, "dopants": {"Pr": {"effective_coordination_number": 6.06, "oxygen_bond_angstrom": 2.472, "share_of_its_oxygens_on_Si": 0.54, "share_of_its_oxygens_on_Hf": 0.62}, "Tb": {"effective_coordination_number": 5.59, "oxygen_bond_angstrom": 2.257, "share_of_its_oxygens_on_Si": 0.45, "share_of_its_oxygens_on_Hf": 0.65}}, "Si_O_Si_bridges": 40, "oxygens_on_one_Si": 16, "O_O_bonds": 0}, "structure_from_the_learned_potentials": {"cell_angstrom": [10.5, 10.5, 29.0], "elements": "O Si O O O O O O Si Si O O O Si O O O Si O O Si O O O Si Si O Si Si Si Si O O O O O O Si Si O Si O Si O O O O O Si Si O O O Si O O O Si O O Si O Si O O Si Si O O O O O Hf O O O Hf O O O O O O O O O Hf O Hf O O O O O O O Hf O O O O O Hf O Hf O O O Hf O Hf Hf Hf O O O Hf O Hf Hf O O O Hf Hf O Hf O Hf O O Hf O O O Hf O Hf Hf Hf O Hf O O Tb O O O O Pr O O O O O Tb Pr Tb Tb O O Tb O Tb", "tags": "11000011000111110101000110110001100010001001010111000100100101010110100021211122221122221212212211122111121222221212111121122122212211111212211111111111111111111111", "positions_angstrom": [[2.536, 2.526, 16.314], [0.765, 1.168, 9.369], [7.84, 9.416, 5.758], [8.157, 5.403, 7.548], [1.144, 0.239, 6.005], [3.814, 4.537, 5.746], [6.354, 9.06, 10.821], [6.624, 0.924, 9.84], [5.002, 1.686, 6.281], [2.759, 5.348, 6.708], [5.724, 2.92, 5.535], [6.177, 1.617, 12.988], [4.247, 10.162, 9.743], [7.8, 8.401, 15.068], [6.211, 4.339, 12.387], [5.732, 6.972, 12.345], [7.448, 3.324, 9.056], [10.137, 3.72, 11.003], [1.737, 1.59, 8.127], [4.281, 10.283, 14.739], [8.158, 5.497, 5.92], [0.932, 2.723, 5.807], [3.029, 6.828, 6.127], [9.388, 4.736, 9.979], [9.678, 8.452, 11.812], [9.995, 9.21, 8.811], [9.975, 8.47, 10.218], [2.15, 2.084, 14.794], [6.322, 9.556, 6.324], [4.019, 7.942, 6.742], [8.679, 4.283, 8.598], [5.375, 5.728, 10.08], [0.195, 7.544, 12.656], [1.177, 5.092, 6.607], [6.14, 9.698, 7.942], [0.122, 8.522, 5.762], [2.572, 8.421, 13.739], [4.744, 5.787, 8.604], [5.435, 4.437, 5.989], [9.903, 0.354, 8.86], [5.297, 5.531, 11.703], [5.652, 0.36, 5.664], [0.051, 3.935, 6.385], [8.71, 4.259, 14.752], [9.838, 3.474, 7.78], [4.995, 2.974, 10.138], [8.956, 8.503, 7.798], [1.712, 0.248, 10.322], [3.096, 9.943, 13.758], [6.132, 2.356, 9.203], [4.578, 7.365, 8.179], [5.369, 8.294, 5.911], [9.338, 4.465, 5.431], [6.777, 8.193, 12.143], [8.583, 6.984, 5.52], [2.973, 9.179, 6.652], [0.285, 2.44, 10.27], [1.333, 9.26, 6.609], [5.412, 1.902, 7.826], [2.708, 8.266, 10.903], [9.041, 8.372, 6.176], [6.922, 8.867, 13.696], [1.845, 1.586, 6.508], [8.258, 7.634, 11.913], [5.596, 4.886, 7.552], [2.995, 9.816, 10.732], [5.864, 10.017, 9.551], [3.397, 1.702, 6.098], [9.61, 9.982, 12.323], [3.217, 5.222, 8.291], [0.969, 8.95, 8.166], [6.674, 5.241, 5.291], [6.412, 7.996, 23.283], [1.698, 0.707, 18.91], [10.368, 6.258, 23.656], [2.721, 6.201, 16.459], [8.04, 10.059, 17.924], [9.165, 2.743, 20.097], [2.31, 9.754, 23.704], [5.115, 9.745, 23.653], [2.628, 4.498, 21.88], [10.409, 4.51, 21.693], [4.07, 9.865, 20.036], [6.743, 9.931, 19.422], [2.311, 6.248, 23.698], [7.884, 1.0, 21.892], [6.41, 0.997, 23.28], [7.556, 9.75, 23.709], [10.088, 4.508, 19.542], [10.415, 1.001, 21.696], [8.263, 1.537, 14.764], [10.36, 2.761, 23.647], [2.634, 0.999, 21.888], [1.284, 5.605, 14.258], [5.165, 7.991, 21.695], [7.887, 8.004, 21.899], [2.883, 9.708, 18.084], [1.861, 9.439, 16.47], [7.138, 9.385, 16.201], [5.158, 4.496, 21.687], [2.304, 2.753, 23.698], [3.94, 2.654, 20.022], [5.453, 1.079, 19.454], [1.639, 8.286, 18.964], [2.74, 2.475, 18.383], [10.417, 8.015, 21.704], [6.256, 4.743, 17.268], [7.881, 4.505, 21.887], [3.749, 6.248, 22.17], [7.552, 2.75, 23.698], [8.999, 6.254, 22.183], [1.161, 4.502, 23.276], [2.758, 6.486, 18.395], [5.164, 0.992, 21.692], [0.95, 3.097, 19.022], [5.114, 6.241, 23.648], [7.73, 6.165, 17.557], [3.438, 0.02, 12.218], [10.275, 7.863, 19.541], [10.446, 4.292, 13.791], [5.109, 2.749, 23.645], [6.571, 6.261, 19.21], [4.078, 8.046, 17.965], [1.166, 8.004, 23.286], [1.161, 1.002, 23.281], [3.993, 6.181, 20.015], [3.75, 9.749, 22.175], [7.556, 6.247, 23.708], [8.994, 2.754, 22.173], [6.42, 2.87, 19.331], [10.366, 9.762, 23.667], [3.745, 2.75, 22.169], [3.711, 4.378, 18.093], [3.805, 5.145, 12.177], [9.509, 9.8, 19.863], [7.402, 3.123, 13.548], [6.71, 1.064, 17.4], [6.406, 4.498, 23.275], [10.376, 1.204, 19.523], [9.003, 9.754, 22.187], [2.635, 8.001, 21.892], [5.364, 4.54, 19.372], [4.1, 0.956, 17.94], [9.146, 6.266, 20.115], [6.14, 0.646, 15.087], [9.354, 1.063, 17.789], [9.355, 8.898, 14.991], [8.848, 7.989, 18.022], [6.136, 3.045, 15.233], [1.041, 7.656, 15.372], [9.163, 3.262, 12.273], [8.964, 4.637, 17.824], [0.603, 2.555, 14.497], [3.268, 2.845, 13.939], [7.61, 6.906, 15.658], [7.72, 2.93, 16.863], [4.225, 4.501, 15.724], [5.465, 8.12, 19.614], [2.095, 6.639, 12.183], [1.874, 0.522, 14.26], [0.724, 4.588, 11.847], [4.464, 2.484, 12.092], [0.878, 5.956, 18.944], [9.967, 0.396, 14.138]]}, "structure_after_r2SCAN": {"cell_angstrom": [10.5, 10.5, 29.0], "elements": "O Si O O O O O O Si Si O O O Si O O O Si O O Si O O O Si Si O Si Si Si Si O O O O O O Si Si O Si O Si O O O O O Si Si O O O Si O O O Si O O Si O Si O O Si Si O O O O O Hf O O O Hf O O O O O O O O O Hf O Hf O O O O O O O Hf O O O O O Hf O Hf O O O Hf O Hf Hf Hf O O O Hf O Hf Hf O O O Hf Hf O Hf O Hf O O Hf O O O Hf O Hf Hf Hf O Hf O O Tb O O O O Pr O O O O O Tb Pr Tb Tb O O Tb O Tb", "tags": "11000011000111110101000110110001100010001001010111000100100101010110100021211122221122221212212211122111121222221212111121122122212211111212211111111111111111111111", "positions_angstrom": [[2.813, 2.908, 15.631], [0.751, 1.192, 9.365], [7.84, 9.416, 5.758], [8.157, 5.403, 7.548], [1.144, 0.239, 6.005], [3.814, 4.537, 5.746], [6.221, 9.139, 10.737], [6.504, 1.015, 9.89], [5.002, 1.686, 6.281], [2.759, 5.348, 6.708], [5.724, 2.92, 5.535], [6.063, 1.632, 12.918], [4.18, 10.349, 9.72], [7.904, 8.763, 14.833], [5.966, 4.529, 12.444], [5.677, 7.148, 12.349], [7.448, 3.324, 9.056], [10.102, 3.759, 10.948], [1.737, 1.59, 8.127], [4.04, 10.338, 14.84], [8.158, 5.497, 5.92], [0.932, 2.723, 5.807], [3.029, 6.828, 6.127], [9.356, 4.795, 9.946], [9.531, 8.518, 11.716], [9.995, 9.21, 8.811], [10.061, 8.404, 10.182], [2.13, 2.34, 14.266], [6.322, 9.556, 6.324], [4.019, 7.942, 6.742], [8.679, 4.283, 8.598], [5.261, 5.807, 10.116], [-0.074, 7.663, 12.739], [1.177, 5.092, 6.607], [6.14, 9.698, 7.942], [0.122, 8.522, 5.762], [2.275, 8.571, 13.555], [4.744, 5.787, 8.604], [5.435, 4.437, 5.989], [9.903, 0.354, 8.86], [5.144, 5.738, 11.738], [5.652, 0.36, 5.664], [0.051, 3.935, 6.385], [8.525, 4.479, 14.48], [9.838, 3.474, 7.78], [4.981, 3.128, 10.047], [8.956, 8.503, 7.798], [1.693, 0.322, 10.377], [2.92, 10.002, 13.747], [6.102, 2.444, 9.17], [4.578, 7.365, 8.179], [5.369, 8.294, 5.911], [9.338, 4.465, 5.431], [6.719, 8.326, 12.054], [8.583, 6.984, 5.52], [2.973, 9.179, 6.652], [0.293, 2.493, 10.222], [1.333, 9.26, 6.609], [5.412, 1.902, 7.826], [2.66, 8.276, 10.694], [9.041, 8.372, 6.176], [6.947, 9.108, 13.511], [1.845, 1.586, 6.508], [8.128, 7.686, 11.673], [5.596, 4.886, 7.552], [2.951, 9.81, 10.68], [5.797, 10.099, 9.5], [3.397, 1.702, 6.098], [9.398, 10.078, 12.027], [3.217, 5.222, 8.291], [0.969, 8.95, 8.166], [6.674, 5.241, 5.291], [6.957, 8.456, 22.517], [2.22, 1.138, 18.119], [10.913, 6.717, 22.89], [3.129, 6.64, 15.624], [8.599, 10.356, 17.391], [9.712, 3.232, 19.324], [2.855, 10.214, 22.938], [5.66, 10.205, 22.887], [3.174, 4.958, 21.114], [10.954, 4.969, 20.927], [4.591, 10.336, 19.233], [7.345, 10.276, 18.936], [2.856, 6.708, 22.932], [8.43, 1.459, 21.126], [6.956, 1.456, 22.514], [8.102, 10.21, 22.944], [10.697, 4.96, 18.779], [10.96, 1.46, 20.93], [8.162, 1.766, 14.551], [10.906, 3.221, 22.881], [3.179, 1.458, 21.122], [1.138, 5.748, 14.178], [5.71, 8.45, 20.929], [8.432, 8.463, 21.133], [3.268, 10.057, 17.245], [1.734, 9.567, 16.159], [7.099, 9.429, 16.098], [5.703, 4.955, 20.921], [2.85, 3.212, 22.932], [4.48, 3.072, 19.263], [5.978, 1.42, 18.749], [2.348, 8.647, 18.499], [3.295, 2.883, 17.644], [10.962, 8.474, 20.938], [6.741, 5.238, 16.749], [8.426, 4.964, 21.121], [4.294, 6.707, 21.404], [8.097, 3.21, 22.932], [9.544, 6.713, 21.417], [1.706, 4.962, 22.51], [3.268, 6.866, 17.542], [5.709, 1.452, 20.926], [1.562, 3.542, 18.39], [5.659, 6.701, 22.882], [8.237, 6.511, 17.08], [3.49, -0.121, 12.184], [10.932, 8.327, 18.807], [10.296, 4.524, 13.638], [5.655, 3.208, 22.88], [7.117, 6.668, 18.73], [4.517, 8.444, 17.136], [1.712, 8.463, 22.52], [1.706, 1.462, 22.515], [4.48, 6.613, 19.236], [4.295, 10.209, 21.409], [8.102, 6.706, 22.942], [9.539, 3.214, 21.407], [6.907, 3.29, 18.582], [10.912, 10.221, 22.901], [4.29, 3.209, 21.403], [4.118, 4.81, 17.328], [3.676, 5.622, 12.356], [10.077, 10.241, 19.11], [7.22, 3.235, 13.407], [7.141, 1.282, 17.002], [6.952, 4.957, 22.509], [10.916, 1.675, 18.761], [9.548, 10.213, 21.421], [3.18, 8.461, 21.126], [5.816, 4.977, 18.638], [4.619, 1.333, 17.094], [9.775, 6.714, 19.355], [5.988, 0.885, 15.137], [9.775, 1.489, 17.129], [9.34, 9.579, 14.855], [9.475, 8.373, 17.314], [6.041, 3.237, 15.06], [0.689, 7.834, 15.194], [9.109, 3.239, 12.149], [9.475, 4.985, 17.162], [0.557, 2.816, 14.253], [3.082, 2.958, 13.124], [8.224, 7.211, 15.148], [7.963, 3.272, 16.546], [4.139, 4.82, 14.727], [5.928, 8.538, 18.797], [1.858, 6.808, 12.072], [1.8, 0.746, 13.938], [0.634, 4.724, 11.741], [4.404, 1.95, 11.696], [1.277, 6.491, 17.851], [9.863, 0.832, 13.667]]}, "notes_on_the_results": {"known_limit": "Where our DFT code holds a lanthanide's 4f shell in the core, it uses pslibrary's PAW files with an added f projector. That projector was set by agreement with VASP, so a repeat in VASP isn't wholly independent. "}, "run_times": ["melt and quench of 2 cells with the learned potential PET-MAD, 64 runs (164 atoms): 2,642 to 5,636 s each on 4 vCPUs (AMD EPYC, Intel Xeon).", "r²SCAN relaxation in our DFT code, 128 runs (164 atoms): 145 to 1,518 s each on 16 vCPUs (AMD EPYC, Intel Xeon).", "HSE06 single point in our DFT code, 4 runs (164 atoms): 459 to 726 s each on 16 vCPUs (AMD EPYC)."]}